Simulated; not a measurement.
{"formula": "La2NiPt6Ge", "space_group": "C2/m", "property": "relaxed structure and formation energy", "method": {"name": "r²SCAN", "program": "our DFT code", "known_error": "On alloys and other crystals with few anions or none in our tests, it missed measured formation enthalpies by 0.05 eV per atom and volumes by 1.5% on average. Its competing phases and elements may have used any of our builds. Put on one zero, their energies agreed within 0.13 meV per atom in nine of ten, but about one magnetic run in fifty ended in another state."}, "notes": ["A learned potential took the relaxation's first steps, and DFT finished it. No distortion of lower symmetry was looked for, except any that an order of spins or orbitals brings, so the crystal may be unstable against one.", "The values with spin–orbit coupling rest on a further run, with no atom moved. All the others leave it out. In our tests on six compounds, our DFT code and VASP differed by 0.01 eV per atom on average in the coupling's effect on the formation energy.", "The hull is built from a list of measured and predicted phases of these elements, in the same method. Most of those were relaxed by a learned potential and then loosely by DFT, which in a few left the potential's cell as it was.", "In our tests the cohesive energies of 22 transition metals missed by 0.4 eV per atom on average, and a compound carries its elements' errors in proportion.", "The states at the Fermi level are averaged over about 0.1 eV.", "A label such as Pt1 counts that element's sites, in the structure's order.", "The formation energy is relative to double hcp La, ferromagnetic fcc Ni, fcc Pt and diamond Ge.", "Our list of phases has no other structure of this formula, so none was compared."], "structure": {"cell": {"a": 11.994, "b": 5.427, "c": 8.368, "beta": 132.96}, "sites": [["La", "4i", 0.2615, 0, 0.803], ["Ni", "2a", 0, 0, 0], ["Pt", "4i", 0.2476, 0, 0.386], ["Pt", "8j", -0.002, 0.2457, 0.7451], ["Ge", "2d", 0, 0.5, 0.5]], "relaxed_in": "r²SCAN", "before_relaxation": {"source": "a calculated one from the Alexandria database", "space_group": "C2/m", "cell": {"a": 12.052, "b": 5.473, "c": 8.449, "beta": 133.13}, "sites": [["La", "4i", 0.2624, 0, 0.7992], ["Ni", "2a", 0, 0, 0], ["Pt", "4i", 0.2475, 0, 0.3907], ["Pt", "8j", 0.0025, 0.2458, 0.7492], ["Ge", "2d", 0, 0.5, 0.5]]}}, "values": {"formation_energy_eV_per_atom": -0.843, "energy_above_hull_meV_per_atom": 86, "cohesive_energy_eV_per_atom": 5.89, "band_gap_eV": 0.0, "states_at_fermi_level_per_eV_per_atom": 0.4, "unenhanced_sommerfeld_coefficient_mJ_per_K2_per_mol_of_atoms": 0.93, "density_g_per_cm3": 13.16, "volume_Å3_per_atom": 19.93, "magnetic_order": "none", "formation_energy_with_spin_orbit_eV_per_atom": -0.808, "band_gap_with_spin_orbit_eV": 0.0, "states_at_fermi_level_with_spin_orbit_per_eV_per_atom": 0.43, "dimensions_of_bonding": 3, "is_polar": false, "nearest_neighbours_Å": {"Pt–Ge": 2.48, "Ni–Pt": 2.49, "La–Pt": 3.11}, "neighbours": {"La": "11 Pt at 3.11 to 3.61 Å, 2 Ni at 3.44 Å and 2 Ge at 3.58 Å", "Ni": "6 Pt (2 at 2.49 and 4 at 2.50 Å) and 4 La at 3.44 Å", "Pt1": "1 Ge at 2.48 Å, 1 Ni at 2.49 Å, 4 Pt (2 at 2.69 and 2 at 2.77 Å) and 3 La (2 at 3.11 and 1 at 3.38 Å) [2 more Pt at 3.29 Å]", "Pt2": "1 Ge at 2.49 Å, 1 Ni at 2.50 Å, 4 Pt at 2.67 to 2.77 Å and 4 La at 3.11 to 3.61 Å", "Ge": "6 Pt (2 at 2.48 and 4 at 2.49 Å)"}, "lowest_mixture_of_other_formulas": [{"formula": "La2Pt8Ge", "space_group": "Amm2", "share_of_atoms": 0.386, "formation_energy_eV_per_atom": -0.949, "structure_is_from": "OQMD"}, {"formula": "La7Pt16", "space_group": "I-42m", "share_of_atoms": 0.323, "formation_energy_eV_per_atom": -1.148, "structure_is_by_analogy": true}, {"formula": "LaPt3Ge", "space_group": "P4mm", "share_of_atoms": 0.158, "formation_energy_eV_per_atom": -1.016, "structure_is_by_analogy": true}, {"formula": "Ni3Ge", "space_group": "Pm-3m", "share_of_atoms": 0.133, "formation_energy_eV_per_atom": -0.244, "structure_is_from": "the Materials Project"}], "energy_above_that_mixture_meV_per_atom": 86}, "notes_on_the_results": {"notes": ["No lower state came from starting with parallel or opposed spins."]}, "run_times": {"relaxation_and_ground_state": ["The learned potential PET-OMat, first guess at the structure, which DFT may not use (10 atoms): 7 s on 4 vCPUs (AMD EPYC).", "Our DFT code, r²SCAN single point, 5 runs (10 atoms): from 21 s (180 k-points, light settings) to 30 s (45 k-points, spin-polarised) on 4 vCPUs (Intel Xeon), summing to 2.1 min.", "Our DFT code, r²SCAN single point, 8 runs: from 8 s (10 atoms, 180 k-points, spin-polarised, light settings) to 52 s (20 atoms, 98 k-points, spin-polarised, light settings) on 16 vCPUs, summing to 3.5 min.", "Our DFT code, r²SCAN relaxation (10 atoms, 180 k-points, 5 steps): 16 s on 16 vCPUs (Intel Xeon).", "Our DFT code, r²SCAN single point with band energies (10 atoms, 256 k-points, bands at 324 k-points): 15 s on 16 vCPUs (AMD EPYC).", "Our DFT code, r²SCAN single point with density of states (10 atoms, 135 k-points, 1,080-point k-mesh for the density of states): 14 s on 16 vCPUs (Intel Xeon).", "Our DFT code, r²SCAN+SOC single point with density of states (10 atoms, 135 k-points, 1,080-point k-mesh for the density of states): 85 s on 16 vCPUs (Intel Xeon).", "Together these used 1.7 vCPU-hours."]}}